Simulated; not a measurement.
{"formula": "Sr6Ir2In", "space_group": "Immm", "property": "electric field gradients and quadrupole couplings", "method": {"name": "r²SCAN", "program": "our DFT code", "known_error": "In our tests on 74 crystals, none a known magnet or with a U, 83 quadrupole couplings lay typically 10% from the measured ones, but small ones can be far off, and in four salts with nearly degenerate d orbitals Fe's Mössbauer splittings were mostly 1.6 to 3 times too large."}, "notes": ["The gradients are for atoms at rest. Vzz is the tensor's principal value of largest size. A coupling is the size of eQVzz/h, for the isotope's tabulated quadrupole moment Q (Stone, IAEA, INDC(NDS)-0833, 2021). A site's number counts its element's sites in the structure's order. The gradients are calculated with harder PAW data than usual, which can change the gradients at elements other than Ir by about a tenth.", "Spin–orbit coupling is left out, which can move the gradients at and beside Ir and In. In our tests it moved some heavy elements' by next to nothing, and Bi's in Bi₂Se₃ by over half.", "The gradients are those of the magnetic state, whose order, uneven filling of the orbitals or slight distortion can give a site a gradient or an asymmetry that the structure's symmetry forbids. Where it makes a site's atoms differ, the largest is given. An NQR line leaves out the hyperfine field of that order, which would split it.", "The remaining notes are on the crystal's structure and ground state.", "r²SCAN can give a metal moments that are too large, or that the real one lacks, and can choose the wrong order."], "caution": "Some of these results are doubtful; see the notes after them.", "values": {"sites": {"Sr1": {"Vzz_1e21_V_per_m2": 6.05, "asymmetry": 0.42, "isotope": "87Sr", "quadrupole_coupling_size_MHz": 44.6, "highest_NQR_line_MHz": 7.32}, "Sr2": {"Vzz_1e21_V_per_m2": 4.24, "asymmetry": 0.56, "isotope": "87Sr", "quadrupole_coupling_size_MHz": 31.3, "highest_NQR_line_MHz": 5.08}, "Sr3": {"Vzz_1e21_V_per_m2": -5.5, "asymmetry": 0.48, "isotope": "87Sr", "quadrupole_coupling_size_MHz": 40.6, "highest_NQR_line_MHz": 6.63}, "In1": {"Vzz_1e21_V_per_m2": 0.54, "asymmetry": 0.62, "isotope": "115In", "quadrupole_coupling_size_MHz": 10.2, "highest_NQR_line_MHz": 1.64}, "In2": {"Vzz_1e21_V_per_m2": 6.76, "asymmetry": 0.18, "isotope": "115In", "quadrupole_coupling_size_MHz": 126, "highest_NQR_line_MHz": 21.0}}}, "structure": {"cell": {"a": 10.417, "b": 10.357, "c": 11.369}, "sites": [["Sr", "8l", 0, 0.2914, 0.232], ["Sr", "8m", 0.1908, 0, 0.1751], ["Sr", "8n", 0.2903, 0.3166, 0], ["Ir", "4g", 0, 0.1239, 0], ["Ir", "4i", 0, 0, 0.3897], ["In", "2b", 0, 0.5, 0.5], ["In", "2d", 0.5, 0, 0.5]], "relaxed_in": "r²SCAN", "starting_structure": "a calculated one from the Alexandria database"}, "ground_state": {"method": "r²SCAN", "program": "our DFT code", "energy_above_hull_meV_per_atom": 62, "magnetic_order": "ferromagnetic"}, "notes_on_the_results": {"notes": ["At Ir1, a coarser mesh of k-points changes the gradient by 17%.", "By Löwdin's projections, Ir1's d orbitals hold 8.25 electrons, and dxy + dx²−y² − (dxz + dyz)/2 − dz² is +0.29, with z along the axis of Vzz; Ir2's d orbitals hold 8.26 electrons, and dxy + dx²−y² − (dxz + dyz)/2 − dz² is +0.27, with z along the axis of Vzz. These counts move charge from anions to cations, so they compare only between sites with like neighbours, and to about 0.03 electron. A positive imbalance makes Vzz more positive, but uneven p orbitals, which aren't counted, often outweigh it.", "The gradient at Ir1 and Ir2 is less sure than the known error says. In our repeats of gradients over 0.3 × 10²¹ V/m² that passed our other checks, our DFT code's and VASP's sizes differed by over a quarter at 17 of 48 sites of Ni and 12 of 44 of Ir, against 4% of all others.", "At Sr1, Sr2, Sr3, In1 and In2, a coarser mesh of k-points may change the gradient by up to a quarter, or by 0.04 × 10²¹ V/m² where it is small.", "The remaining notes are on the crystal's structure and ground state.", "Spin–orbit coupling takes the ground state's density of states at the Fermi level from 0.39 to 0.51 per eV per atom."]}, "run_times": {"this_property": ["Our DFT code, r²SCAN single point with electric field gradients, 2 runs (18 atoms, spin-polarised, 800 eV cutoff): 2.9 min (192 k-points) and 8.7 min (288 k-points) on 16 vCPUs.", "Our DFT code, r²SCAN single point (18 atoms, 192 k-points, spin-polarised): 1.7 min on 16 vCPUs (Intel Xeon).", "Together these used 3.5 vCPU-hours."]}}